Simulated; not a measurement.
{"formula": "CsEuZnS3", "space_group": "Cmcm", "property": "relaxed structure and formation energy", "method": {"name": "r²SCAN+rVV10", "program": "dft"}, "notes": ["A learned potential took the relaxation's first steps, and DFT finished it. No distortion of lower symmetry was looked for, except any that an order of spins or orbitals brings, so the crystal may be unstable against one.", "The hull is built from a list of measured and predicted phases of these elements, in the same method. Most of those were relaxed by a learned potential and then loosely by DFT, which in a few left the potential's cell as it was.", "The states at the Fermi level are averaged over about 0.1 eV.", "A label such as S1 counts that element's sites, in the structure's order.", "Our list of phases has no other structure of this formula, so none was compared.", "r²SCAN can make the volume of a compound of divalent Eu 5% too small. It also binds trivalent Eu too weakly, by about 0.6 eV for each Eu atom beyond its usual error, in our test against measurement."], "caution": "Some of these results are doubtful; see the notes after them.", "structure": {"cell": {"a": 4.071, "b": 15.089, "c": 10.831}, "sites": [["Cs", "4c", 0, 0.2618, 0.25], ["Eu", "4a", 0, 0, 0], ["Zn", "4c", 0, 0.54, 0.25], ["S", "4c", 0, 0.9505, 0.25], ["S", "8f", 0, 0.3829, 0.5662]], "relaxed_in": "r²SCAN+rVV10", "before_relaxation": {"source": "a calculated one from the Alexandria database", "space_group": "Cmcm", "cell": {"a": 4.122, "b": 15.515, "c": 10.998}, "sites": [["Cs", "4c", 0, 0.2603, 0.25], ["Eu", "4a", 0, 0, 0], ["Zn", "4c", 0, 0.5371, 0.25], ["S", "4c", 0, 0.9493, 0.25], ["S", "8f", 0, 0.3856, 0.5688]]}}, "values": {"formation_energy_eV_per_atom": -1.581, "energy_above_hull_meV_per_atom": 25, "cohesive_energy_eV_per_atom": 3.93, "band_gap_eV": 0.0, "states_at_fermi_level_per_eV_per_atom": 0.41, "unenhanced_sommerfeld_coefficient_mJ_per_K2_per_mol_of_atoms": 0.96, "density_g_per_cm3": 4.46, "volume_Å3_per_atom": 27.72, "magnetic_order": "ferromagnetic", "kind_of_order_is_decided_in_this_method": false, "net_moment_μB_per_formula_unit": 6.0, "dimensions_of_bonding": 3, "is_polar": false, "nearest_neighbours_Å": {"Zn–S": 2.31, "Eu–S": 2.79, "Cs–S": 3.5}, "neighbours": {"Cs": "8 S (2 at 3.50, 4 at 3.59 and 2 at 3.88 Å)", "Eu": "6 S (4 at 2.79 and 2 at 2.81 Å) [EuS₆ octahedron, angles 85 to 95°]", "Zn": "4 S (2 at 2.31 and 2 at 2.44 Å) [ZnS₄ tetrahedron, angles 106 to 119°]", "S1": "2 Zn at 2.44 Å (113° apart), 2 Eu at 2.81 Å and 2 Cs at 3.50 Å", "S2": "1 Zn at 2.31 Å, 2 Eu at 2.79 Å and 3 Cs (2 at 3.59 and 1 at 3.88 Å)"}, "shortest_distances_of_other_pairs_Å": {"Eu–Zn": 3.44, "Cs–Zn": 3.92}, "lowest_mixture_of_other_formulas": [{"formula": "Cs2Zn3S4", "space_group": "Ibam", "share_of_atoms": 0.5, "formation_energy_eV_per_atom": -1.189, "structure_is_from": "the Materials Project"}, {"formula": "Eu3S4", "space_group": "I-43d", "share_of_atoms": 0.259, "formation_energy_eV_per_atom": -2.247, "structure_is_from": "the Materials Project"}, {"formula": "CsEu3S4", "space_group": "P6_3/mmc", "share_of_atoms": 0.148, "formation_energy_eV_per_atom": -2.251, "structure_is_by_analogy": true}, {"formula": "Cs2S3", "space_group": "Cmc2_1", "share_of_atoms": 0.093, "formation_energy_eV_per_atom": -1.021, "structure_is_from": "the Materials Project"}], "energy_above_that_mixture_meV_per_atom": 25}, "notes_on_the_results": {"notes": ["Through its 6 S, Eu shares edges with 2 Eu and 4 Zn, and corners with 2 Eu (Eu–S–Eu 149°). Through its 4 S, Zn shares edges with 4 Eu, and corners with 2 Zn (Zn–S–Zn 113°). That count leaves out Cs.", "The formation energy is relative to bcc Cs, distorted bcc Eu (antiferromagnetic in r²SCAN+rVV10), hcp Zn and orthorhombic S₈.", "Its Eu has a moment of about 6 μB, which marks it as trivalent, or nearly so. The real trivalent ion has no moment in its ground state, since its orbital moment, which is left out here, cancels its spin. r²SCAN+rVV10 also puts its one empty majority-spin 4f level at or just above the Fermi level, which closes any real gap or makes it far too narrow.", "The magnetic order is undecided, since the lowest states are too close to rank with confidence.", "It has no gap, as the valence and conduction bands overlap, by at least 0.33 eV. r²SCAN puts europium's filled 4f states too high, which often closes a gap, and then makes its magnetic order unreliable. In that functional the crystal's electrons nearly fill whole bands, so the real one may well be a semiconductor.", "r²SCAN+rVV10 can choose the wrong magnetic order in a metal."], "on_the_method": {"known_error": "On compounds with a large volume per atom in our tests, it missed measured formation enthalpies by 0.06 eV per atom and volumes by 1.7% on average. Its competing phases and elements may have used any of our builds. Put on one zero, their energies agreed within 0.13 meV per atom in nine of ten, but about one magnetic run in fifty ended in another state."}}, "run_times": {"relaxation_and_ground_state": ["The learned potential PET-OMat, first guess at the structure, which DFT may not use (12 atoms): 9 s on 4 vCPUs (AMD EPYC).", "r²SCAN+rVV10 single point (12 atoms, 48 k-points, spin-polarised): 37 s on 4 vCPUs (Intel Xeon).", "r²SCAN+rVV10 single point, 17 runs (spin-polarised): from 12 s (12 atoms, 120 k-points, light settings) to 2.0 min (48 atoms, 48 k-points, light settings) on 16 vCPUs (Intel Xeon), summing to 9.9 min.", "r²SCAN+rVV10 relaxation (12 atoms, 120 k-points, spin-polarised, 5 steps): 30 s on 16 vCPUs (Intel Xeon).", "r²SCAN+rVV10 single point with band energies, 2 runs (12 atoms, 288 k-points, spin-polarised): 43 s (bands at 4 k-points) and 52 s (bands at 150 k-points) on 16 vCPUs (Intel Xeon).", "Together these used 3.3 vCPU-hours."]}}